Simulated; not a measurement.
{"material": "VB₂ on InAlAs₂(001)", "family": "metallic compounds on III–V and II–VI semiconductors", "design": {"semiconductor": "InAlAs2", "face": "(001)", "contact": "VB2"}, "name": "VB₂ on InAlAs₂(001)", "semiconductor": "InAlAs2", "semiconductor_face": "(001)", "contact": "VB2", "contact_structure": "relaxed from COD 2107290", "contact_space_group": "P6/mmm", "spin": "none, so any magnetic order is left out", "terminating_element": null, "segregated_element": null, "method": "Periodic cells of alternating semiconductor and contact, each with two interfaces and its own orientation of the contact, which takes the strain. The learned potential PET-MAD chose each cell's endings and arrangement. Our DFT code then relaxed all but the semiconductor's middle in r²SCAN (PAW, 480 eV). A barrier joins r²SCAN's Fermi level to the bulk's HSE06 band edges through the electrostatic potential in that middle, with spin–orbit coupling in the valence edge. It and the interface energy are means of the cell's two interfaces. The interface energy is against the bulk semiconductor and the strained contact, whose strain energy is the learned potential's, at the chemical potentials given, which are in the middle of any range that is left free, and against the pure element for any added atoms. That with no reservoir has each cell at the potentials that favour it least, of those that the two crystals allow with the difference between the two mixed elements held as given. A relaxation has settled once its forces are under 0.12 eV/Å and the next step promises under 0.03 eV, or once they are under 0.35 eV/Å and two steps have gained under 0.03 eV.", "check_against_measurements": {"summary": "This method failed its comparison with measurements on such contacts. Against 47 published barriers of cleanly laid contacts on III–V crystals, nearly all pure metals and two on an antimony-covered face, it was 0.30 eV off (root mean square), and 0.19 eV too low on average. The difference between two contacts on one crystal was 0.22 eV off, which is worse than the 0.17 eV of predicting none, though the difference between two semiconductors under one metal did beat that. These compounds, the ordered alloys and interface energies are unchecked. So these values are this method's, and aren't known to be a real contact's.", "properties": {}}, "notes": ["arsenic's chemical potential is against its layers as r²SCAN relaxed them, which lie much further apart than in grey arsenic", "every interface is clean and at 0 K; the search lets the outer 3 to 4 Å of each crystal mix, which for a reactive metal can take up most or all of the contact, as that may be only 11 Å thick", "the search is short and can miss the lowest arrangement, and the barriers have no image lowering or band bending", "the k-mesh is shifted to leave out the zone's centre, so states at a band's very edge aren't sampled; a negative barrier means that the Fermi level lies in the band, and its size is rough", "VASP supplied the band edges' small steps from the k-mesh to the true extrema, and the spin–orbit shift", "the two mixed elements' chemical potentials differ as the energies of formation of InAs and AlAs do, or as nearly as the contact allows", "InAlAs₂ is an ordered crystal, which stands for the alloy with equal parts"], "caution": "Some of these results are doubtful; see the notes after them.", "electron_barrier_eV": 0.4, "hole_barrier_eV": 0.96, "hse06_band_gap_eV": 1.36, "interface_energy_J_per_m2": 1.72, "interface_energy_with_no_reservoir_J_per_m2": 3.02, "values_are": "means over the cells", "cells_without_a_result": 0, "barrier_standard_error_eV": 0.21, "barrier_standard_error_is": "from these cells' scatter", "chemical_potentials_against_the_elements_eV": {"In": -0.37, "Al": -0.85, "As": -0.37, "V": -1.16, "B": -0.58}, "cells": [{"contact_face": "(10-10)", "contact_strains_percent": [-1.6, -2.5], "area_angstrom2": 69.1, "formula": "Al16As36B80In16V48", "electron_barrier_eV": 0.19, "hole_barrier_eV": 1.17, "interface_energy_J_per_m2": 1.58, "k_mesh": [4, 4, 1], "largest_force_eV_per_angstrom": 0.064, "relaxation_settled": true, "thickest_mixed_layer_angstrom": 0.0, "contact_atoms": 128, "contact_atoms_over_3.6_angstrom_from_the_semiconductors": 88, "structure_from_the_learned_potential": {"lattice_angstrom": [[8.311, 0.0, 0.0], [0.0, 8.311, 0.0], [-3.114, -1.062, 39.753]], "species": ["V", "V", "V", "V", "V", "V", "V", "V", "B", "B", "B", "B", "B", "B", "B", "B", "B", "B", "B", "B", "B", "B", "B", "B", "V", "V", "V", "V", "V", "V", "V", "V", "As", "As", "As", "As", "In", "In", "In", "In", "As", "As", "As", "As", "Al", "Al", "Al", "Al", "As", "As", "As", "As", "In", "In", "In", "In", "As", "As", "As", "As", "Al", "Al", "Al", "Al", "As", "As", "As", "As", "In", "In", "In", "In", "As", "As", "As", "As", "Al", "Al", "Al", "Al", "As", "As", "As", "As", "In", "In", "In", "In", "As", "As", "As", "As", "Al", "Al", "Al", "Al", "As", "As", "As", "As", "V", "V", "V", "V", "V", "V", "V", "V", "B", "B", "B", "B", "B", "B", "B", "B", "B", "B", "B", "B", "B", "B", "B", "B", "V", "V", "V", "V", "V", "V", "V", "V", "B", "B", "B", "B", "B", "B", "B", "B", "B", "B", "B", "B", "B", "B", "B", "B", "V", "V", "V", "V", "V", "V", "V", "V", "B", "B", "B", "B", "B", "B", "B", "B", "B", "B", "B", "B", "B", "B", "B", "B", "V", "V", "V", "V", "V", "V", "V", "V", "B", "B", "B", "B", "B", "B", "B", "B", "B", "B", "B", "B", "B", "B", "B", "B"], "cartesian_positions_angstrom": [[5.193, 7.277, -16.044], [1.038, 3.122, -16.044], [3.114, 5.197, -16.044], [1.038, 7.277, -16.044], [5.193, 3.122, -16.044], [7.269, 1.041, -16.044], [3.114, 1.041, -16.044], [7.269, 5.197, -16.044], [7.28, 7.265, -15.152], [5.182, 1.052, -15.152], [3.124, 3.109, -15.152], [3.124, 7.265, -15.152], [1.026, 1.052, -15.151], [1.026, 5.208, -15.152], [5.182, 5.208, -15.151], [7.28, 3.109, -15.152], [6.231, 8.314, -14.318], [2.075, 4.158, -14.318], [2.075, 8.314, -14.318], [6.231, 4.158, -14.318], [8.309, 6.237, -14.197], [8.309, 2.082, -14.197], [4.153, 2.082, -14.197], [4.153, 6.237, -14.197], [4.154, 8.313, -13.554], [4.154, 4.158, -13.554], [8.31, 8.314, -13.554], [8.31, 4.158, -13.554], [6.232, 2.079, -13.547], [2.076, 6.234, -13.547], [2.076, 2.079, -13.547], [6.232, 6.235, -13.547], [6.228, 4.159, -11.944], [2.072, 8.314, -11.944], [6.228, 8.315, -11.944], [2.072, 4.159, -11.944], [6.245, 6.235, -10.197], [2.09, 2.08, -10.197], [6.245, 2.08, -10.197], [2.09, 6.235, -10.197], [4.166, 2.086, -8.627], [8.322, 2.086, -8.627], [4.166, 6.241, -8.627], [8.322, 6.241, -8.627], [0.005, 0.008, -7.254], [0.005, 4.164, -7.254], [4.161, 8.32, -7.254], [4.161, 4.164, -7.254], [6.238, 0.001, -5.92], [6.238, 4.156, -5.92], [2.083, 0.001, -5.92], [2.083, 4.156, -5.92], [6.233, 6.233, -4.298], [6.233, 2.078, -4.298], [2.078, 6.233, -4.298], [2.078, 2.078, -4.298], [0.0, 6.233, -2.695], [0.0, 2.078, -2.695], [4.156, 6.233, -2.695], [4.156, 2.078, -2.695], [0.0, 0.0, -1.348], [0.0, 4.156, -1.348], [4.156, 8.311, -1.348], [4.156, 4.156, -1.348], [6.233, 0.0, 0.0], [6.233, 4.156, 0.0], [2.078, 0.0, 0.0], [2.078, 4.156, 0.0], [6.233, 6.233, 1.603], [6.233, 2.078, 1.603], [2.078, 6.233, 1.603], [2.078, 2.078, 1.603], [0.0, 6.233, 3.206], [0.0, 2.078, 3.206], [4.156, 6.233, 3.206], [4.156, 2.078, 3.206], [0.0, 0.0, 4.554], [0.0, 4.156, 4.554], [4.156, 8.311, 4.554], [4.156, 4.156, 4.554], [6.233, -0.005, 5.916], [6.233, 4.15, 5.916], [2.077, -0.005, 5.916], [2.077, 4.15, 5.916], [2.072, 2.073, 7.503], [6.227, 2.073, 7.503], [2.072, 6.229, 7.503], [6.227, 6.229, 7.503], [8.306, 2.065, 9.122], [8.306, 6.22, 9.122], [4.151, 2.065, 9.122], [4.151, 6.22, 9.122], [0.001, 4.142, 10.437], [4.156, 8.298, 10.437], [4.156, 4.142, 10.437], [0.001, 8.298, 10.437], [2.075, 4.131, 11.843], [6.231, 4.131, 11.843], [2.075, 8.287, 11.843], [6.231, 8.287, 11.843], [4.155, 4.134, 13.43], [4.155, 8.29, 13.43], [-0.0, 8.29, 13.43], [-0.0, 4.134, 13.43], [2.076, 6.213, 13.458], [2.076, 2.058, 13.458], [6.232, 2.058, 13.458], [6.232, 6.213, 13.458], [4.154, 2.057, 14.089], [-0.002, 6.213, 14.089], [4.154, 6.213, 14.089], [-0.002, 2.057, 14.089], [2.076, 8.291, 14.215], [6.232, 4.136, 14.215], [2.076, 4.136, 14.215], [6.232, 8.291, 14.215], [3.125, 7.24, 15.045], [3.125, 3.085, 15.045], [5.182, 1.03, 15.045], [1.026, 5.186, 15.045], [5.182, 5.186, 15.045], [7.281, 3.085, 15.045], [1.026, 1.03, 15.045], [7.281, 7.24, 15.045], [3.115, 5.174, 15.938], [7.27, 1.019, 15.938], [7.27, 5.174, 15.938], [3.115, 1.019, 15.938], [1.039, 3.097, 15.938], [5.195, 7.253, 15.938], [5.195, 3.097, 15.938], [1.039, 7.253, 15.938], [3.119, 3.095, 16.791], [1.035, 1.021, 16.791], [3.119, 7.251, 16.791], [1.035, 5.177, 16.791], [7.274, 3.095, 16.791], [5.191, 1.021, 16.791], [7.274, 7.251, 16.791], [5.191, 5.177, 16.791], [2.077, 4.136, 17.657], [-0.001, 2.058, 17.665], [2.077, 8.291, 17.657], [-0.001, 6.214, 17.665], [6.232, 4.136, 17.657], [4.155, 2.058, 17.665], [6.232, 8.291, 17.657], [4.155, 6.214, 17.665], [-0.0, 4.137, 18.529], [6.233, 2.059, 18.529], [-0.0, 8.292, 18.529], [6.233, 6.214, 18.529], [4.155, 4.137, 18.529], [2.078, 2.059, 18.529], [4.155, 8.292, 18.529], [2.078, 6.214, 18.529], [2.078, 4.136, 19.388], [-0.001, 2.059, 19.39], [2.078, 8.291, 19.388], [-0.001, 6.214, 19.39], [6.233, 4.136, 19.388], [4.155, 2.059, 19.39], [6.233, 8.291, 19.388], [4.155, 6.214, 19.39], [1.038, 5.174, 20.255], [7.271, 3.097, 20.258], [1.038, 1.019, 20.255], [7.271, 7.253, 20.258], [5.194, 5.174, 20.255], [3.116, 3.097, 20.258], [5.194, 1.019, 20.255], [3.116, 7.253, 20.258], [7.273, 5.175, 21.116], [5.194, 3.098, 21.116], [7.273, 1.02, 21.116], [5.194, 7.254, 21.116], [3.117, 5.175, 21.116], [1.039, 3.098, 21.116], [3.117, 1.02, 21.116], [1.039, 7.254, 21.116], [1.039, 5.175, 21.981], [7.272, 3.097, 21.989], [1.039, 1.019, 21.981], [7.272, 7.253, 21.989], [5.194, 5.175, 21.981], [3.116, 3.097, 21.989], [5.194, 1.019, 21.981], [3.116, 7.253, 21.989], [0.002, 6.211, 22.854], [6.231, 4.139, 22.855], [0.002, 2.055, 22.854], [6.231, 8.294, 22.855], [4.158, 6.211, 22.854], [2.075, 4.139, 22.855], [4.158, 2.055, 22.854], [2.075, 8.294, 22.855]]}, "structure_relaxed_in_r2scan": {"lattice_angstrom": [[8.311, 0.0, 0.0], [0.0, 8.311, 0.0], [-3.115, -1.061, 39.812]], "species": ["V", "V", "V", "V", "V", "V", "V", "V", "B", "B", "B", "B", "B", "B", "B", "B", "B", "B", "B", "B", "B", "B", "B", "B", "V", "V", "V", "V", "V", "V", "V", "V", "As", "As", "As", "As", "In", "In", "In", "In", "As", "As", "As", "As", "Al", "Al", "Al", "Al", "As", "As", "As", "As", "In", "In", "In", "In", "As", "As", "As", "As", "Al", "Al", "Al", "Al", "As", "As", "As", "As", "In", "In", "In", "In", "As", "As", "As", "As", "Al", "Al", "Al", "Al", "As", "As", "As", "As", "In", "In", "In", "In", "As", "As", "As", "As", "Al", "Al", "Al", "Al", "As", "As", "As", "As", "V", "V", "V", "V", "V", "V", "V", "V", "B", "B", "B", "B", "B", "B", "B", "B", "B", "B", "B", "B", "B", "B", "B", "B", "V", "V", "V", "V", "V", "V", "V", "V", "B", "B", "B", "B", "B", "B", "B", "B", "B", "B", "B", "B", "B", "B", "B", "B", "V", "V", "V", "V", "V", "V", "V", "V", "B", "B", "B", "B", "B", "B", "B", "B", "B", "B", "B", "B", "B", "B", "B", "B", "V", "V", "V", "V", "V", "V", "V", "V", "B", "B", "B", "B", "B", "B", "B", "B", "B", "B", "B", "B", "B", "B", "B", "B"], "cartesian_positions_angstrom": [[5.187, 7.27, -16.078], [1.032, 3.114, -16.078], [3.12, 5.202, -16.077], [1.032, 7.27, -16.078], [5.187, 3.114, -16.078], [7.275, 1.046, -16.077], [3.12, 1.046, -16.078], [7.275, 5.202, -16.078], [7.282, 7.265, -15.19], [5.182, 1.051, -15.189], [3.126, 3.109, -15.19], [3.126, 7.265, -15.19], [1.026, 1.051, -15.189], [1.026, 5.206, -15.189], [5.182, 5.206, -15.189], [7.282, 3.109, -15.19], [6.232, 8.314, -14.352], [2.076, 4.158, -14.352], [2.076, 8.314, -14.352], [6.232, 4.158, -14.352], [8.309, 6.234, -14.231], [8.309, 2.079, -14.232], [4.153, 2.079, -14.231], [4.153, 6.234, -14.231], [4.154, 8.31, -13.571], [4.154, 4.155, -13.571], [8.309, 8.31, -13.571], [8.309, 4.155, -13.571], [6.232, 2.082, -13.583], [2.076, 6.238, -13.583], [2.076, 2.082, -13.583], [6.232, 6.238, -13.583], [6.232, 4.16, -11.939], [2.077, 8.316, -11.939], [6.232, 8.316, -11.939], [2.077, 4.16, -11.939], [6.238, 6.237, -10.189], [2.082, 2.081, -10.189], [6.238, 2.081, -10.189], [2.082, 6.236, -10.189], [4.159, 2.083, -8.588], [8.315, 2.083, -8.588], [4.159, 6.239, -8.588], [8.315, 6.239, -8.588], [0.003, 0.005, -7.243], [0.003, 4.16, -7.243], [4.158, 8.316, -7.244], [4.158, 4.16, -7.244], [6.236, 0.001, -5.894], [6.236, 4.156, -5.894], [2.08, 0.001, -5.894], [2.08, 4.156, -5.894], [6.233, 6.233, -4.298], [6.233, 2.078, -4.298], [2.078, 6.233, -4.298], [2.078, 2.078, -4.298], [0.0, 6.233, -2.695], [0.0, 2.078, -2.695], [4.156, 6.233, -2.695], [4.156, 2.078, -2.695], [0.0, 0.0, -1.348], [0.0, 4.156, -1.348], [4.156, 8.311, -1.348], [4.156, 4.156, -1.348], [6.233, 0.0, 0.0], [6.233, 4.156, 0.0], [2.078, 0.0, 0.0], [2.078, 4.156, 0.0], [6.233, 6.233, 1.603], [6.233, 2.078, 1.603], [2.078, 6.233, 1.603], [2.078, 2.078, 1.603], [0.0, 6.233, 3.206], [0.0, 2.078, 3.206], [4.156, 6.233, 3.206], [4.156, 2.078, 3.206], [0.0, 0.0, 4.554], [0.0, 4.156, 4.554], [4.156, 8.311, 4.554], [4.156, 4.156, 4.554], [6.233, -0.005, 5.908], [6.233, 4.151, 5.908], [2.078, -0.005, 5.908], [2.078, 4.151, 5.908], [2.076, 2.072, 7.517], [6.232, 2.072, 7.517], [2.076, 6.228, 7.517], [6.232, 6.228, 7.517], [8.31, 2.068, 9.111], [8.31, 6.224, 9.111], [4.154, 2.068, 9.111], [4.154, 6.224, 9.111], [-0.0, 4.146, 10.432], [4.155, 8.301, 10.432], [4.155, 4.146, 10.432], [-0.0, 8.301, 10.432], [2.077, 4.139, 11.795], [6.232, 4.139, 11.795], [2.077, 8.295, 11.795], [6.232, 8.295, 11.795], [4.155, 4.136, 13.428], [4.155, 8.292, 13.428], [-0.0, 8.292, 13.428], [-0.0, 4.136, 13.428], [2.075, 6.215, 13.439], [2.075, 2.059, 13.439], [6.23, 2.059, 13.439], [6.23, 6.215, 13.439], [4.154, 2.059, 14.085], [-0.002, 6.214, 14.085], [4.154, 6.214, 14.085], [-0.002, 2.059, 14.085], [2.077, 8.293, 14.189], [6.233, 4.137, 14.189], [2.077, 4.137, 14.189], [6.233, 8.293, 14.189], [3.122, 7.243, 15.039], [3.122, 3.088, 15.039], [5.187, 1.03, 15.039], [1.031, 5.186, 15.039], [5.187, 5.186, 15.039], [7.278, 3.088, 15.039], [1.031, 1.03, 15.039], [7.278, 7.243, 15.039], [3.119, 5.181, 15.927], [7.274, 1.025, 15.927], [7.274, 5.181, 15.927], [3.119, 1.025, 15.927], [1.035, 3.091, 15.926], [5.191, 7.247, 15.926], [5.191, 3.091, 15.926], [1.035, 7.247, 15.926], [3.117, 3.096, 16.784], [1.037, 1.021, 16.785], [3.117, 7.252, 16.784], [1.037, 5.177, 16.785], [7.272, 3.096, 16.784], [5.193, 1.021, 16.785], [7.272, 7.252, 16.784], [5.193, 5.177, 16.785], [2.077, 4.136, 17.66], [-0.001, 2.058, 17.663], [2.077, 8.292, 17.66], [-0.001, 6.214, 17.663], [6.232, 4.136, 17.66], [4.154, 2.058, 17.663], [6.232, 8.292, 17.66], [4.154, 6.214, 17.663], [-0.001, 4.136, 18.539], [6.233, 2.059, 18.532], [-0.001, 8.292, 18.539], [6.233, 6.215, 18.532], [4.155, 4.136, 18.539], [2.077, 2.059, 18.532], [4.155, 8.292, 18.539], [2.077, 6.215, 18.532], [2.077, 4.136, 19.39], [-0.0, 2.058, 19.389], [2.077, 8.292, 19.39], [-0.0, 6.214, 19.389], [6.233, 4.136, 19.39], [4.156, 2.058, 19.389], [6.233, 8.292, 19.39], [4.156, 6.214, 19.389], [1.038, 5.175, 20.269], [7.272, 3.097, 20.269], [1.038, 1.019, 20.269], [7.272, 7.252, 20.269], [5.194, 5.175, 20.269], [3.117, 3.097, 20.269], [5.194, 1.019, 20.269], [3.117, 7.252, 20.269], [7.272, 5.175, 21.12], [5.195, 3.096, 21.124], [7.272, 1.02, 21.12], [5.195, 7.252, 21.124], [3.116, 5.175, 21.12], [1.039, 3.096, 21.124], [3.116, 1.02, 21.12], [1.039, 7.252, 21.124], [1.038, 5.174, 21.995], [7.273, 3.097, 22.0], [1.038, 1.018, 21.995], [7.273, 7.253, 22.0], [5.194, 5.174, 21.995], [3.117, 3.097, 22.0], [5.194, 1.018, 21.995], [3.117, 7.253, 22.0], [0.002, 6.211, 22.875], [6.231, 4.138, 22.875], [0.002, 2.056, 22.875], [6.231, 8.293, 22.875], [4.158, 6.211, 22.875], [2.075, 4.138, 22.875], [4.158, 2.056, 22.875], [2.075, 8.293, 22.875]]}}, {"contact_face": "(10-10)", "contact_strains_percent": [-1.6, -2.5], "area_angstrom2": 86.3, "formula": "Al20As48B100In20V60", "electron_barrier_eV": 0.61, "hole_barrier_eV": 0.75, "interface_energy_J_per_m2": 1.86, "rough_electron_barriers_at_the_semiconductors_upper_and_lower_faces_from_the_field_in_its_middle_eV": [0.72, 0.5], "k_mesh": [4, 4, 1], "largest_force_eV_per_angstrom": 0.1, "relaxation_settled": true, "thickest_mixed_layer_angstrom": 0.0, "contact_atoms": 160, "contact_atoms_over_3.6_angstrom_from_the_semiconductors": 104, "structure_from_the_learned_potential": {"lattice_angstrom": [[4.156, 8.311, 0.0], [-8.311, 4.156, 0.0], [-1.332, -1.506, 40.028]], "species": ["V", "V", "V", "V", "V", "V", "V", "V", "V", "V", "B", "B", "B", "B", "B", "B", "B", "B", "B", "B", "B", "B", "B", "B", "B", "B", "B", "B", "B", "B", "V", "V", "V", "V", "V", "V", "V", "V", "V", "V", "As", "As", "As", "As", "As", "As", "In", "In", "In", "In", "In", "As", "As", "As", "As", "As", "Al", "Al", "Al", "Al", "Al", "As", "As", "As", "As", "As", "In", "In", "In", "In", "In", "As", "As", "As", "As", "As", "Al", "Al", "Al", "Al", "Al", "As", "As", "As", "As", "As", "In", "In", "In", "In", "In", "As", "As", "As", "As", "As", "Al", "Al", "Al", "Al", "Al", "As", "As", "As", "As", "As", "In", "In", "In", "In", "In", "As", "As", "As", "As", "As", "Al", "Al", "Al", "Al", "As", "As", "Al", "As", "As", "As", "As", "As", "V", "V", "V", "V", "V", "V", "V", "V", "V", "V", "B", "B", "B", "B", "B", "B", "B", "B", "B", "B", "B", "B", "B", "B", "B", "B", "B", "B", "B", "B", "V", "V", "V", "V", "V", "V", "V", "V", "V", "V", "B", "B", "B", "B", "B", "B", "B", "B", "B", "B", "B", "B", "B", "B", "B", "B", "B", "B", "B", "B", "V", "V", "V", "V", "V", "V", "V", "V", "V", "V", "B", "B", "B", "B", "B", "B", "B", "B", "B", "B", "B", "B", "B", "B", "B", "B", "B", "B", "B", "B", "V", "V", "V", "V", "V", "V", "V", "V", "V", "V", "B", "B", "B", "B", "B", "B", "B", "B", "B", "B", "B", "B", "B", "B", "B", "B", "B", "B", "B", "B"], "cartesian_positions_angstrom": [[-3.99, 9.842, -16.005], [-4.419, 6.937, -16.001], [1.409, 6.105, -15.992], [-1.505, 6.516, -15.993], [-1.084, 9.422, -15.996], [-4.829, 4.022, -15.997], [0.986, 3.197, -15.988], [-7.735, 4.443, -15.992], [-1.92, 3.606, -15.981], [1.827, 9.008, -15.977], [-2.742, 8.167, -15.126], [-5.659, 8.61, -15.118], [-2.33, 11.088, -15.12], [0.159, 7.762, -15.096], [3.081, 7.347, -15.098], [-3.176, 5.271, -15.099], [-6.087, 5.697, -15.105], [-0.256, 4.861, -15.084], [-3.582, 2.345, -15.077], [-0.665, 1.952, -15.074], [-2.531, 9.629, -14.27], [-5.871, 7.155, -14.253], [-6.282, 4.233, -14.27], [-3.385, 3.815, -14.225], [-0.867, 0.485, -14.222], [-0.463, 3.416, -14.202], [-2.981, 6.727, -14.2], [2.889, 5.898, -14.195], [-0.05, 6.308, -14.173], [0.36, 9.2, -14.139], [-4.191, 8.399, -13.554], [-1.32, 7.935, -13.512], [1.628, 7.52, -13.512], [-4.662, 5.472, -13.493], [1.233, 4.685, -13.478], [-1.734, 5.083, -13.48], [-5.07, 2.57, -13.482], [-3.746, 11.296, -13.475], [-2.112, 2.15, -13.466], [0.789, 1.749, -13.418], [-2.536, 9.369, -11.931], [-3.373, 3.823, -11.936], [-5.676, 7.352, -11.929], [-0.42, 3.598, -11.928], [3.045, 8.651, -11.862], [-6.294, 4.216, -11.92], [-1.876, 6.444, -10.853], [1.777, 6.193, -10.851], [-2.027, 2.176, -10.082], [-6.17, 5.994, -9.698], [-2.182, 10.746, -9.694], [-0.03, 6.237, -8.799], [-3.798, 6.228, -8.725], [-4.538, 10.402, -8.72], [0.061, 10.367, -8.478], [-0.046, 2.076, -8.384], [-4.051, 4.222, -7.228], [-4.153, 8.317, -7.353], [-0.099, -0.098, -7.194], [0.04, 4.277, -7.254], [-0.037, 8.198, -7.272], [-6.223, 4.15, -5.955], [-6.193, 8.316, -5.93], [2.003, 8.298, -5.872], [-2.011, 4.171, -5.876], [-2.11, 8.316, -5.936], [-2.078, 10.389, -4.298], [-6.233, 6.233, -4.298], [2.078, 6.233, -4.298], [-2.078, 2.078, -4.298], [-2.078, 6.233, -4.298], [-4.156, 2.078, -2.695], [-4.156, 6.233, -2.695], [-4.156, 10.389, -2.695], [0.0, 2.078, -2.695], [0.0, 6.233, -2.695], [-4.156, 4.156, -1.348], [-4.156, 8.311, -1.348], [0.0, 0.0, -1.348], [0.0, 4.156, -1.348], [0.0, 8.311, -1.348], [-6.233, 4.156, 0.0], [-6.233, 8.311, 0.0], [2.078, 8.311, 0.0], [-2.078, 4.156, 0.0], [-2.078, 8.311, 0.0], [-2.078, 10.389, 1.603], [-6.233, 6.233, 1.603], [2.078, 6.233, 1.603], [-2.078, 2.078, 1.603], [-2.078, 6.233, 1.603], [-4.156, 2.078, 3.206], [-4.156, 6.233, 3.206], [-4.156, 10.389, 3.206], [0.0, 2.078, 3.206], [0.0, 6.233, 3.206], [-4.156, 4.156, 4.554], [-4.156, 8.311, 4.554], [0.0, 0.0, 4.554], [0.0, 4.156, 4.554], [0.0, 8.311, 4.554], [-6.228, 4.201, 5.94], [-6.223, 8.301, 5.915], [2.082, 8.227, 5.862], [-2.075, 4.262, 5.913], [-2.101, 8.275, 5.909], [-2.017, 2.072, 7.292], [-2.279, 10.376, 7.459], [2.145, 6.192, 7.552], [-6.184, 6.285, 7.602], [-2.074, 6.294, 7.655], [0.008, 10.187, 8.755], [-0.066, 2.074, 9.036], [0.066, 6.102, 9.23], [-4.192, 10.255, 9.252], [-4.141, 6.251, 9.338], [-4.317, 3.909, 10.031], [0.393, 8.324, 10.283], [-8.221, 4.141, 10.311], [-0.373, 3.968, 10.576], [-6.147, 4.012, 11.619], [-2.611, 3.619, 11.698], [-4.131, 6.51, 11.934], [2.288, 8.557, 12.016], [1.331, 3.07, 12.219], [-3.896, 9.548, 12.237], [-0.775, 9.271, 12.247], [-1.12, 6.222, 12.296], [-3.162, 2.076, 13.672], [-2.034, 10.839, 13.69], [-5.784, 5.412, 13.706], [-2.409, 7.939, 13.737], [-2.812, 4.999, 13.766], [0.518, 7.549, 13.773], [-0.349, 1.679, 13.778], [3.361, 7.085, 13.806], [0.091, 4.601, 13.809], [-5.361, 8.316, 13.812], [-4.094, 6.665, 14.413], [-4.488, 3.759, 14.434], [-7.445, 4.176, 14.466], [1.726, 5.843, 14.479], [-1.547, 3.35, 14.501], [-3.678, 9.579, 14.495], [-1.164, 6.268, 14.51], [-0.739, 9.18, 14.509], [1.304, 2.922, 14.545], [2.165, 8.755, 14.566], [-0.539, 10.634, 15.336], [-4.3, 5.218, 15.344], [-3.875, 8.108, 15.365], [-3.46, 11.036, 15.371], [-7.204, 5.618, 15.376], [-0.964, 7.728, 15.375], [-1.783, 1.904, 15.392], [-1.377, 4.806, 15.39], [1.94, 7.291, 15.406], [1.523, 4.391, 15.406], [-5.952, 3.966, 16.247], [-3.04, 3.556, 16.256], [-2.629, 6.469, 16.26], [-2.21, 9.376, 16.26], [-5.12, 9.787, 16.276], [-5.537, 6.876, 16.271], [0.281, 6.056, 16.28], [0.7, 8.963, 16.278], [3.604, 8.54, 16.284], [-0.131, 3.141, 16.286], [1.53, 4.389, 17.136], [1.944, 7.295, 17.138], [-0.968, 7.716, 17.12], [-3.872, 8.125, 17.112], [-1.797, 1.899, 17.132], [-0.549, 10.625, 17.101], [-3.454, 11.035, 17.117], [-1.384, 4.807, 17.127], [-4.29, 5.218, 17.1], [-7.194, 5.629, 17.123], [1.737, 5.843, 18.002], [2.152, 8.754, 18.0], [-0.758, 9.173, 17.986], [-3.665, 9.581, 17.986], [-1.59, 3.352, 17.997], [-4.497, 3.765, 17.978], [-7.401, 4.176, 17.991], [-1.175, 6.261, 17.991], [-4.081, 6.67, 17.982], [1.324, 2.929, 17.995], [0.489, 7.508, 18.86], [-3.251, 2.105, 18.858], [-2.002, 10.829, 18.851], [3.4, 7.089, 18.861], [-2.836, 5.012, 18.852], [-5.742, 5.424, 18.852], [-0.341, 1.687, 18.863], [-2.419, 7.921, 18.85], [-5.326, 8.333, 18.856], [0.074, 4.597, 18.862], [1.737, 5.844, 19.724], [2.152, 8.753, 19.725], [-0.757, 9.169, 19.717], [-3.664, 9.582, 19.715], [-1.589, 3.35, 19.722], [-4.497, 3.764, 19.712], [-7.404, 4.18, 19.718], [-1.173, 6.26, 19.719], [-4.08, 6.672, 19.713], [1.322, 2.933, 19.72], [1.944, 7.299, 20.591], [-1.796, 1.896, 20.591], [-0.548, 10.622, 20.586], [-3.456, 11.037, 20.583], [-1.381, 4.805, 20.588], [-4.288, 5.217, 20.581], [-7.198, 5.634, 20.585], [-0.964, 7.714, 20.587], [-3.872, 8.127, 20.58], [1.529, 4.388, 20.586], [0.698, 8.961, 21.452], [-3.042, 3.556, 21.448], [-5.95, 3.971, 21.443], [3.606, 8.545, 21.451], [-2.625, 6.465, 21.445], [-5.535, 6.881, 21.442], [-0.135, 3.142, 21.45], [-2.209, 9.374, 21.444], [-5.12, 9.792, 21.446], [0.282, 6.052, 21.45], [1.942, 7.3, 22.32], [-1.798, 1.897, 22.321], [-0.547, 10.619, 22.318], [-3.457, 11.039, 22.308], [-1.38, 4.804, 22.319], [-4.288, 5.215, 22.309], [-7.199, 5.637, 22.311], [-0.961, 7.712, 22.317], [-3.87, 8.126, 22.306], [1.528, 4.391, 22.311], [2.151, 8.754, 23.195], [-1.59, 3.352, 23.193], [-4.496, 3.764, 23.185], [-7.408, 4.183, 23.178], [-1.17, 6.258, 23.19], [-4.078, 6.669, 23.17], [1.319, 2.938, 23.175], [-0.754, 9.162, 23.195], [-3.663, 9.581, 23.169], [1.736, 5.842, 23.185]]}, "structure_relaxed_in_r2scan": {"lattice_angstrom": [[4.156, 8.311, 0.0], [-8.311, 4.156, 0.0], [-1.338, -1.512, 40.071]], "species": ["V", "V", "V", "V", "V", "V", "V", "V", "V", "V", "B", "B", "B", "B", "B", "B", "B", "B", "B", "B", "B", "B", "B", "B", "B", "B", "B", "B", "B", "B", "V", "V", "V", "V", "V", "V", "V", "V", "V", "V", "As", "As", "As", "As", "As", "As", "In", "In", "In", "In", "In", "As", "As", "As", "As", "As", "Al", "Al", "Al", "Al", "Al", "As", "As", "As", "As", "As", "In", "In", "In", "In", "In", "As", "As", "As", "As", "As", "Al", "Al", "Al", "Al", "Al", "As", "As", "As", "As", "As", "In", "In", "In", "In", "In", "As", "As", "As", "As", "As", "Al", "Al", "Al", "Al", "Al", "As", "As", "As", "As", "As", "In", "In", "In", "In", "In", "As", "As", "As", "As", "As", "Al", "Al", "Al", "Al", "As", "As", "Al", "As", "As", "As", "As", "As", "V", "V", "V", "V", "V", "V", "V", "V", "V", "V", "B", "B", "B", "B", "B", "B", "B", "B", "B", "B", "B", "B", "B", "B", "B", "B", "B", "B", "B", "B", "V", "V", "V", "V", "V", "V", "V", "V", "V", "V", "B", "B", "B", "B", "B", "B", "B", "B", "B", "B", "B", "B", "B", "B", "B", "B", "B", "B", "B", "B", "V", "V", "V", "V", "V", "V", "V", "V", "V", "V", "B", "B", "B", "B", "B", "B", "B", "B", "B", "B", "B", "B", "B", "B", "B", "B", "B", "B", "B", "B", "V", "V", "V", "V", "V", "V", "V", "V", "V", "V", "B", "B", "B", "B", "B", "B", "B", "B", "B", "B", "B", "B", "B", "B", "B", "B", "B", "B", "B", "B"], "cartesian_positions_angstrom": [[-3.988, 9.854, -16.027], [-4.415, 6.947, -16.024], [1.416, 6.112, -16.0], [-1.502, 6.528, -16.007], [-1.069, 9.434, -16.012], [-4.821, 4.028, -16.012], [0.982, 3.206, -16.01], [-7.724, 4.448, -16.014], [-1.919, 3.616, -15.998], [1.832, 9.018, -15.987], [-2.732, 8.177, -15.139], [-5.66, 8.622, -15.141], [-2.323, 11.098, -15.137], [0.163, 7.768, -15.106], [3.082, 7.362, -15.104], [-3.173, 5.283, -15.122], [-6.075, 5.704, -15.133], [-0.259, 4.868, -15.105], [-3.573, 2.357, -15.103], [-0.661, 1.958, -15.098], [-2.53, 9.636, -14.274], [-5.87, 7.166, -14.267], [-6.27, 4.244, -14.272], [-3.376, 3.829, -14.244], [-0.861, 0.5, -14.218], [-0.461, 3.421, -14.223], [-2.976, 6.736, -14.208], [2.893, 5.908, -14.203], [-0.049, 6.312, -14.183], [0.365, 9.207, -14.163], [-4.193, 8.407, -13.578], [-1.314, 7.936, -13.515], [1.624, 7.533, -13.513], [-4.649, 5.484, -13.512], [1.227, 4.687, -13.485], [-1.728, 5.077, -13.482], [-5.046, 2.597, -13.499], [-3.736, 11.312, -13.492], [-2.119, 2.172, -13.481], [0.804, 1.764, -13.446], [-2.545, 9.382, -11.992], [-3.386, 3.839, -11.885], [-5.664, 7.393, -11.956], [-0.424, 3.615, -11.928], [3.018, 8.607, -11.846], [-6.302, 4.219, -11.867], [-1.877, 6.405, -10.836], [1.706, 6.177, -10.856], [-2.039, 2.174, -10.077], [-6.187, 6.102, -9.718], [-2.187, 10.623, -9.708], [-0.042, 6.217, -8.769], [-3.822, 6.226, -8.699], [-4.542, 10.394, -8.696], [0.052, 10.361, -8.455], [-0.054, 2.056, -8.356], [-4.065, 4.217, -7.224], [-4.153, 8.317, -7.333], [-0.084, -0.114, -7.184], [0.034, 4.254, -7.239], [-0.032, 8.195, -7.263], [-6.222, 4.148, -5.938], [-6.197, 8.311, -5.912], [2.01, 8.299, -5.866], [-2.023, 4.166, -5.869], [-2.105, 8.313, -5.92], [-2.078, 10.389, -4.298], [-6.233, 6.233, -4.298], [2.078, 6.233, -4.298], [-2.078, 2.078, -4.298], [-2.078, 6.233, -4.298], [-4.156, 2.078, -2.695], [-4.156, 6.233, -2.695], [-4.156, 10.389, -2.695], [0.0, 2.078, -2.695], [0.0, 6.233, -2.695], [-4.156, 4.156, -1.348], [-4.156, 8.311, -1.348], [0.0, 0.0, -1.348], [0.0, 4.156, -1.348], [0.0, 8.311, -1.348], [-6.233, 4.156, 0.0], [-6.233, 8.311, 0.0], [2.078, 8.311, 0.0], [-2.078, 4.156, 0.0], [-2.078, 8.311, 0.0], [-2.078, 10.389, 1.603], [-6.233, 6.233, 1.603], [2.078, 6.233, 1.603], [-2.078, 2.078, 1.603], [-2.078, 6.233, 1.603], [-4.156, 2.078, 3.206], [-4.156, 6.233, 3.206], [-4.156, 10.389, 3.206], [0.0, 2.078, 3.206], [0.0, 6.233, 3.206], [-4.156, 4.156, 4.554], [-4.156, 8.311, 4.554], [0.0, 0.0, 4.554], [0.0, 4.156, 4.554], [0.0, 8.311, 4.554], [-6.228, 4.193, 5.933], [-6.222, 8.306, 5.905], [2.086, 8.216, 5.858], [-2.073, 4.256, 5.901], [-2.101, 8.262, 5.9], [-2.023, 2.064, 7.281], [-2.282, 10.36, 7.453], [2.155, 6.186, 7.565], [-6.197, 6.285, 7.581], [-2.06, 6.276, 7.65], [-0.001, 10.149, 8.73], [-0.07, 2.1, 9.016], [0.07, 6.098, 9.226], [-4.172, 10.272, 9.267], [-4.151, 6.223, 9.292], [-4.332, 3.881, 9.994], [0.411, 8.313, 10.295], [-8.218, 4.173, 10.3], [-0.404, 3.977, 10.581], [-6.144, 4.037, 11.59], [-2.635, 3.652, 11.648], [-4.122, 6.361, 11.885], [2.312, 8.585, 12.028], [1.253, 3.015, 12.259], [-3.923, 9.574, 12.215], [-0.764, 9.305, 12.241], [-1.1, 6.218, 12.291], [-3.173, 2.106, 13.676], [-2.041, 10.853, 13.675], [-5.778, 5.415, 13.708], [-2.411, 7.944, 13.725], [-2.813, 4.997, 13.768], [0.529, 7.557, 13.779], [-0.356, 1.683, 13.786], [3.357, 7.089, 13.794], [0.097, 4.626, 13.817], [-5.36, 8.307, 13.781], [-4.09, 6.666, 14.417], [-4.495, 3.768, 14.429], [-7.454, 4.186, 14.449], [1.741, 5.84, 14.48], [-1.536, 3.357, 14.477], [-3.673, 9.585, 14.472], [-1.162, 6.28, 14.496], [-0.747, 9.187, 14.492], [1.304, 2.926, 14.526], [2.157, 8.767, 14.543], [-0.545, 10.638, 15.338], [-4.297, 5.223, 15.343], [-3.875, 8.118, 15.359], [-3.462, 11.041, 15.368], [-7.206, 5.624, 15.376], [-0.967, 7.733, 15.375], [-1.786, 1.914, 15.388], [-1.376, 4.815, 15.388], [1.937, 7.297, 15.404], [1.534, 4.39, 15.404], [-5.958, 3.972, 16.235], [-3.039, 3.564, 16.244], [-2.627, 6.479, 16.25], [-2.206, 9.378, 16.26], [-5.114, 9.788, 16.264], [-5.531, 6.882, 16.265], [0.283, 6.06, 16.275], [0.691, 8.967, 16.272], [3.605, 8.551, 16.272], [-0.132, 3.15, 16.28], [1.53, 4.392, 17.132], [1.943, 7.3, 17.133], [-0.967, 7.721, 17.119], [-3.87, 8.128, 17.109], [-1.8, 1.904, 17.127], [-0.55, 10.63, 17.102], [-3.454, 11.039, 17.114], [-1.383, 4.811, 17.124], [-4.289, 5.222, 17.101], [-7.196, 5.634, 17.12], [1.738, 5.846, 18.001], [2.151, 8.759, 17.998], [-0.76, 9.177, 17.987], [-3.664, 9.584, 17.99], [-1.592, 3.357, 17.996], [-4.497, 3.769, 17.981], [-7.402, 4.18, 17.992], [-1.175, 6.266, 17.995], [-4.077, 6.674, 17.984], [1.325, 2.933, 17.998], [0.489, 7.516, 18.865], [-3.252, 2.104, 18.871], [-2.003, 10.833, 18.86], [3.403, 7.093, 18.87], [-2.837, 5.015, 18.866], [-5.743, 5.428, 18.863], [-0.343, 1.69, 18.868], [-2.417, 7.928, 18.855], [-5.325, 8.335, 18.86], [0.072, 4.599, 18.873], [1.736, 5.846, 19.727], [2.151, 8.756, 19.727], [-0.758, 9.171, 19.72], [-3.664, 9.586, 19.72], [-1.589, 3.352, 19.726], [-4.497, 3.768, 19.716], [-7.406, 4.183, 19.719], [-1.175, 6.262, 19.725], [-4.078, 6.675, 19.718], [1.321, 2.936, 19.726], [1.943, 7.301, 20.605], [-1.797, 1.899, 20.605], [-0.549, 10.625, 20.598], [-3.458, 11.04, 20.598], [-1.381, 4.808, 20.605], [-4.289, 5.223, 20.598], [-7.198, 5.637, 20.598], [-0.964, 7.717, 20.603], [-3.872, 8.13, 20.596], [1.529, 4.392, 20.602], [0.697, 8.962, 21.461], [-3.045, 3.559, 21.457], [-5.953, 3.975, 21.452], [3.604, 8.547, 21.462], [-2.625, 6.468, 21.458], [-5.536, 6.885, 21.452], [-0.135, 3.145, 21.463], [-2.21, 9.379, 21.458], [-5.118, 9.797, 21.459], [0.282, 6.054, 21.458], [1.942, 7.302, 22.338], [-1.8, 1.898, 22.336], [-0.546, 10.621, 22.331], [-3.46, 11.042, 22.326], [-1.382, 4.806, 22.338], [-4.289, 5.22, 22.326], [-7.202, 5.64, 22.326], [-0.962, 7.714, 22.336], [-3.87, 8.13, 22.325], [1.528, 4.396, 22.331], [2.149, 8.755, 23.214], [-1.589, 3.353, 23.213], [-4.497, 3.766, 23.202], [-7.409, 4.186, 23.196], [-1.174, 6.261, 23.217], [-4.08, 6.673, 23.197], [1.318, 2.941, 23.197], [-0.754, 9.166, 23.212], [-3.665, 9.585, 23.194], [1.734, 5.848, 23.213]]}}], "notes_on_the_results": {"notes": ["in cells 1 and 2 the two interfaces together are rich in the semiconductor's anions, as the search could choose among a face's endings and add atoms; a real contact with fewer to draw on could have another barrier", "the search could add or remove atoms at the chemical potentials given, as if from a reservoir, and the interface energy includes what that gained; had the two crystals been their only source, with pure elements left over or the alloy's proportions shifted, the same cells would give 3.02 J/m², or less if those elements reacted in turn", "along (001) this ordered alloy is a stack of pure planes, and the search tried only three of each face's four endings, so which parent compound's layer meets the contact, and a surplus of up to a plane, may come from that limit or from only a slight preference"]}, "run_times": ["structure search with the learned potential PET-MAD, 4 runs (196 to 248 atoms): 972 to 1,557 s each on 16 vCPUs (AMD EPYC).", "r²SCAN relaxation in our DFT code, 2 runs (196 to 248 atoms): 135 to 404 s each on 16 vCPUs (AMD EPYC).", "r²SCAN single point in our DFT code (196 atoms): 879 s on 16 vCPUs (AMD EPYC).", "r²SCAN single point in our DFT code (248 atoms): 402 s on 60 vCPUs (Intel Xeon)."]}